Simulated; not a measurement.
{"material": "Re on InAlAs₂(001)", "family": "semiconductors under one contact", "design": {"semiconductor": "InAlAs2", "face": "(001)", "contact": "Re"}, "name": "Re on InAlAs₂(001)", "semiconductor": "InAlAs2", "semiconductor_face": "(001)", "contact": "Re", "contact_structure": "hcp", "contact_space_group": "P6_3/mmc", "spin": "none, so any magnetic order is left out", "terminating_element": null, "segregated_element": null, "method": "Periodic cells of alternating semiconductor and contact, each with two interfaces and its own orientation of the contact, which takes the strain. The learned potential PET-MAD chose each cell's endings and arrangement. Our DFT code then relaxed all but the semiconductor's middle in r²SCAN (PAW, 480 eV). A barrier joins r²SCAN's Fermi level to the bulk's HSE06 band edges through the electrostatic potential in that middle, with spin–orbit coupling in the valence edge. It and the interface energy are means of the cell's two interfaces. The interface energy is against the bulk semiconductor and the strained contact, whose strain energy is the learned potential's, at the chemical potentials given, which are in the middle of any range that is left free, and against the pure element for any added atoms. That with no reservoir has each cell at the potentials that favour it least, of those that the two crystals allow with the difference between the two mixed elements held as given. A relaxation has settled once its forces are under 0.12 eV/Å and the next step promises under 0.03 eV, or once they are under 0.35 eV/Å and two steps have gained under 0.03 eV.", "check_against_measurements": {"summary": "The calculated electron barriers were compared with 84 published values, for cleanly laid metals and a few silicides on 16 semiconductors, and their difference between two semiconductors under one contact was 0.42 eV off (root mean square), or 0.38 eV without two partly finished cases. Diamond, SiC, GaN and ZnO were then set aside, as their barriers had been 0.6 to 1.2 eV off in separate checks of changing the contact, and on the other eleven it was 0.30 eV off, against 0.58 eV for predicting none, with barriers that were 0.16 eV too low on average, and nearly 0.4 eV on ZnS, ZnTe and CdTe. The difference between two contacts on one III–V crystal was worse than predicting none, and so was that between two nitrides or other such compounds on Si or Ge. On Ge, counting a later comparison, six of the seven contacts that were calculated under 0.35 eV measure 0.49 to 0.60. The ordered alloys, InAs, GaSb, AlSb, AlP, BP, BAs, BeTe, CdSe, the polar faces of CdS, compound contacts on any of these but Si and Ge, hole barriers, interface energies and the effect of changing the face are unchecked.", "properties": {"electron barrier": {"bar": "missed, with an error in a change of 0.42 eV, against a bar of 0.40 and 1.50 for predicting no change, once two partly finished cases are counted", "least_change_taken_as_resolved": "0.45 eV"}}, "failed": {"a barrier's change between two contacts on one III–V crystal": "an error in a change of 0.22 eV, against a bar of 0.40 and 0.17 for predicting no change", "a barrier's change between two nitrides or other such compounds on Si or Ge": "an error in a change of 0.36 eV, against a bar of 0.40 and 0.26 for predicting no change"}}, "notes": ["arsenic's chemical potential is against its layers as r²SCAN relaxed them, which lie much further apart than in grey arsenic", "every interface is clean and at 0 K; the search lets the outer 3 to 4 Å of each crystal mix, which for a reactive metal can take up most or all of the contact, as that may be only 11 Å thick", "the search is short and can miss the lowest arrangement, and the barriers have no image lowering or band bending", "the k-mesh is shifted to leave out the zone's centre, so states at a band's very edge aren't sampled; a negative barrier means that the Fermi level lies in the band, and its size is rough", "VASP supplied the band edges' small steps from the k-mesh to the true extrema, and the spin–orbit shift", "the two mixed elements' chemical potentials differ as the energies of formation of InAs and AlAs do, or as nearly as the contact allows", "InAlAs₂ is an ordered crystal, which stands for the alloy with equal parts"], "caution": "Some of these results are doubtful; see the notes after them.", "electron_barrier_eV": 0.59, "hole_barrier_eV": 0.77, "hse06_band_gap_eV": 1.36, "interface_energy_J_per_m2": 1.48, "interface_energy_with_no_reservoir_J_per_m2": 1.65, "values_are": "means over the cells", "cells_without_a_result": 0, "barrier_standard_error_eV": 0.21, "barrier_standard_error_is": "from the difference between a cell's two interfaces", "chemical_potentials_against_the_elements_eV": {"In": -0.37, "Al": -0.85, "As": -0.37, "Re": 0.0}, "cells": [{"contact_face": "(10-10)", "contact_strains_percent": [6.5, -1.2], "area_angstrom2": 51.8, "formula": "Al12As29In13Re48", "electron_barrier_eV": 0.52, "hole_barrier_eV": 0.84, "interface_energy_J_per_m2": 1.34, "rough_electron_barriers_at_the_semiconductors_upper_and_lower_faces_from_the_field_in_its_middle_eV": [0.18, 0.85], "k_mesh": [6, 4, 1], "largest_force_eV_per_angstrom": 0.1, "relaxation_settled": true, "thickest_mixed_layer_angstrom": 0.0, "contact_atoms": 48, "contact_atoms_over_3.6_angstrom_from_the_semiconductors": 32, "structure_from_the_learned_potential": {"lattice_angstrom": [[4.156, 4.156, 0.0], [-8.311, 4.156, 0.0], [-3.047, -0.053, 39.374]], "species": ["Re", "Re", "Re", "Re", "Re", "Re", "Re", "Re", "Re", "Re", "Re", "Re", "Re", "Re", "Re", "Re", "As", "As", "As", "As", "In", "In", "In", "As", "As", "As", "Al", "Al", "Al", "As", "As", "As", "In", "In", "In", "As", "As", "As", "Al", "Al", "Al", "As", "As", "As", "In", "In", "In", "As", "As", "As", "Al", "Al", "Al", "As", "As", "As", "In", "In", "In", "As", "As", "As", "Al", "Al", "Al", "In", "As", "As", "As", "As", "Re", "Re", "Re", "Re", "Re", "Re", "Re", "Re", "Re", "Re", "Re", "Re", "Re", "Re", "Re", "Re", "Re", "Re", "Re", "Re", "Re", "Re", "Re", "Re", "Re", "Re", "Re", "Re", "Re", "Re", "Re", "Re"], "cartesian_positions_angstrom": [[0.97, 1.035, -16.297], [3.045, 3.114, -16.296], [-0.07, 6.229, -16.234], [-2.148, 4.151, -16.234], [-2.655, 6.752, -15.544], [-1.637, 1.554, -15.535], [-4.744, 4.676, -15.505], [0.447, 3.626, -15.499], [4.091, 4.152, -14.012], [2.006, 2.072, -13.992], [-3.181, 3.106, -13.938], [-1.113, 5.194, -13.937], [-3.71, 5.758, -13.236], [-0.588, 2.544, -13.22], [-5.804, 3.608, -13.182], [1.513, 4.684, -13.182], [3.029, 3.119, -11.912], [1.0, 1.018, -11.906], [-3.885, 3.96, -11.61], [-0.397, 4.359, -11.607], [-2.176, 1.979, -10.667], [-2.063, 6.346, -10.663], [2.059, 2.074, -9.594], [-0.015, 6.234, -8.726], [-3.897, 6.238, -8.57], [-0.288, 2.083, -8.568], [-4.088, 4.103, -7.295], [0.0, 0.011, -7.202], [-0.063, 4.21, -7.292], [-6.187, 4.17, -5.929], [2.035, 4.14, -5.926], [-2.077, 4.157, -5.879], [-2.078, 6.233, -4.298], [-6.233, 6.233, -4.298], [-2.078, 2.078, -4.298], [-4.156, 2.078, -2.695], [-4.156, 6.233, -2.695], [0.0, 2.078, -2.695], [-4.156, 4.156, -1.348], [0.0, 0.0, -1.348], [0.0, 4.156, -1.348], [-6.233, 4.156, 0.0], [2.078, 4.156, 0.0], [-2.078, 4.156, 0.0], [-2.078, 6.233, 1.603], [-6.233, 6.233, 1.603], [-2.078, 2.078, 1.603], [-4.156, 2.078, 3.206], [-4.156, 6.233, 3.206], [0.0, 2.078, 3.206], [-4.156, 4.156, 4.554], [0.0, 0.0, 4.554], [0.0, 4.156, 4.554], [-6.225, 4.053, 5.96], [2.084, 4.173, 5.857], [-2.098, 4.222, 5.948], [-6.127, 6.229, 7.37], [-2.198, 2.087, 7.424], [-2.096, 6.196, 7.727], [0.014, 2.158, 8.793], [0.08, 6.175, 9.272], [-4.291, 6.154, 9.272], [0.11, 0.13, 10.033], [-0.003, 4.005, 10.383], [-4.754, 5.776, 11.811], [-3.646, 2.664, 11.913], [-6.795, 3.753, 12.009], [1.786, 3.395, 12.031], [-0.461, 1.339, 12.147], [-1.557, 4.583, 12.336], [-3.059, 6.142, 13.708], [-5.16, 4.116, 13.769], [-0.031, 3.127, 13.8], [1.987, 5.156, 13.807], [-7.798, 4.611, 14.446], [-5.705, 6.691, 14.483], [-0.506, 5.692, 14.516], [-2.605, 3.589, 14.533], [-2.094, 7.241, 16.038], [-4.16, 5.165, 16.062], [-1.019, 1.998, 16.064], [1.047, 4.092, 16.097], [-6.747, 5.654, 16.76], [-4.67, 7.744, 16.764], [-1.554, 4.628, 16.792], [-3.638, 2.546, 16.813], [-5.199, 4.104, 18.411], [-0.006, 3.065, 18.411], [-3.113, 6.186, 18.41], [2.074, 5.146, 18.419], [-2.598, 3.59, 19.162], [-5.714, 6.697, 19.146], [-0.522, 5.66, 19.166], [-7.789, 4.62, 19.147], [-4.16, 5.145, 20.757], [1.039, 4.098, 20.747], [-2.082, 7.222, 20.758], [-1.039, 2.024, 20.74], [-1.565, 4.623, 21.492], [-4.67, 7.734, 21.481], [-3.641, 2.55, 21.492], [-6.75, 5.652, 21.486]]}, "structure_relaxed_in_r2scan": {"lattice_angstrom": [[4.156, 4.156, 0.0], [-8.311, 4.156, 0.0], [-3.05, -0.07, 39.327]], "species": ["Re", "Re", "Re", "Re", "Re", "Re", "Re", "Re", "Re", "Re", "Re", "Re", "Re", "Re", "Re", "Re", "As", "As", "As", "As", "In", "In", "In", "As", "As", "As", "Al", "Al", "Al", "As", "As", "As", "In", "In", "In", "As", "As", "As", "Al", "Al", "Al", "As", "As", "As", "In", "In", "In", "As", "As", "As", "Al", "Al", "Al", "As", "As", "As", "In", "In", "In", "As", "As", "As", "Al", "Al", "Al", "In", "As", "As", "As", "As", "Re", "Re", "Re", "Re", "Re", "Re", "Re", "Re", "Re", "Re", "Re", "Re", "Re", "Re", "Re", "Re", "Re", "Re", "Re", "Re", "Re", "Re", "Re", "Re", "Re", "Re", "Re", "Re", "Re", "Re", "Re", "Re"], "cartesian_positions_angstrom": [[0.965, 1.034, -16.301], [3.068, 3.112, -16.298], [-0.065, 6.23, -16.218], [-2.15, 4.152, -16.197], [-2.635, 6.737, -15.597], [-1.647, 1.56, -15.578], [-4.721, 4.652, -15.519], [0.432, 3.657, -15.506], [4.093, 4.151, -14.05], [2.017, 2.075, -13.992], [-3.174, 3.086, -13.929], [-1.113, 5.205, -13.923], [-3.696, 5.786, -13.259], [-0.579, 2.514, -13.246], [-5.815, 3.643, -13.248], [1.535, 4.662, -13.223], [3.049, 3.149, -11.878], [0.996, 0.991, -11.876], [-3.914, 3.98, -11.619], [-0.368, 4.324, -11.607], [-2.152, 1.993, -10.71], [-2.096, 6.32, -10.717], [2.056, 2.061, -9.558], [-0.027, 6.235, -8.744], [-3.887, 6.236, -8.546], [-0.31, 2.079, -8.546], [-4.091, 4.093, -7.289], [-0.008, 0.006, -7.189], [-0.076, 4.216, -7.289], [-6.19, 4.172, -5.914], [2.023, 4.14, -5.912], [-2.083, 4.157, -5.864], [-2.078, 6.233, -4.298], [-6.233, 6.233, -4.298], [-2.078, 2.078, -4.298], [-4.156, 2.078, -2.695], [-4.156, 6.233, -2.695], [0.0, 2.078, -2.695], [-4.156, 4.156, -1.348], [0.0, 0.0, -1.348], [0.0, 4.156, -1.348], [-6.233, 4.156, 0.0], [2.078, 4.156, 0.0], [-2.078, 4.156, 0.0], [-2.078, 6.233, 1.603], [-6.233, 6.233, 1.603], [-2.078, 2.078, 1.603], [-4.156, 2.078, 3.206], [-4.156, 6.233, 3.206], [0.0, 2.078, 3.206], [-4.156, 4.156, 4.554], [0.0, 0.0, 4.554], [0.0, 4.156, 4.554], [-6.23, 4.073, 5.952], [2.088, 4.181, 5.85], [-2.094, 4.226, 5.927], [-6.137, 6.25, 7.388], [-2.212, 2.094, 7.428], [-2.091, 6.198, 7.717], [0.003, 2.202, 8.803], [0.072, 6.285, 9.268], [-4.289, 6.18, 9.28], [0.153, 0.154, 10.023], [-0.012, 4.108, 10.34], [-4.739, 5.739, 11.822], [-3.621, 2.664, 11.961], [-6.781, 3.742, 12.009], [1.739, 3.382, 12.014], [-0.517, 1.312, 12.118], [-1.55, 4.552, 12.291], [-3.038, 6.115, 13.731], [-5.168, 4.112, 13.783], [-0.049, 3.06, 13.798], [1.978, 5.133, 13.805], [-7.813, 4.582, 14.476], [-5.725, 6.668, 14.492], [-0.501, 5.655, 14.532], [-2.588, 3.581, 14.574], [-2.097, 7.234, 16.053], [-4.166, 5.161, 16.074], [-1.021, 1.988, 16.071], [1.032, 4.06, 16.109], [-6.745, 5.626, 16.751], [-4.685, 7.726, 16.772], [-1.548, 4.61, 16.814], [-3.639, 2.519, 16.834], [-5.195, 4.087, 18.426], [-0.006, 3.043, 18.424], [-3.099, 6.167, 18.413], [2.064, 5.13, 18.422], [-2.62, 3.593, 19.129], [-5.696, 6.673, 19.11], [-0.533, 5.644, 19.148], [-7.784, 4.609, 19.087], [-4.172, 5.138, 20.766], [1.052, 4.081, 20.719], [-2.072, 7.197, 20.762], [-1.033, 2.004, 20.725], [-1.566, 4.582, 21.455], [-4.668, 7.741, 21.436], [-3.624, 2.531, 21.463], [-6.772, 5.634, 21.43]]}}, {"contact_face": "(0001)", "contact_strains_percent": [4.4, 0.4], "area_angstrom2": 103.6, "formula": "Al25As54In25Re120", "electron_barrier_eV": 0.65, "hole_barrier_eV": 0.71, "interface_energy_J_per_m2": 1.62, "rough_electron_barriers_at_the_semiconductors_upper_and_lower_faces_from_the_field_in_its_middle_eV": [0.92, 0.39], "k_mesh": [4, 2, 1], "largest_force_eV_per_angstrom": 0.109, "relaxation_settled": true, "thickest_mixed_layer_angstrom": 0.0, "contact_atoms": 120, "contact_atoms_over_3.6_angstrom_from_the_semiconductors": 90, "structure_from_the_learned_potential": {"lattice_angstrom": [[-8.311, 0.0, 0.0], [-4.156, -12.467, 0.0], [2.807, 4.686, 42.715]], "species": ["Re", "Re", "Re", "Re", "Re", "Re", "Re", "Re", "Re", "Re", "Re", "Re", "Re", "Re", "Re", "Re", "Re", "Re", "Re", "Re", "Re", "Re", "Re", "Re", "Re", "Re", "Re", "Re", "Re", "Re", "As", "As", "As", "As", "As", "As", "In", "Al", "In", "In", "In", "As", "As", "As", "As", "As", "As", "In", "In", "In", "Al", "Al", "Al", "Al", "Al", "Al", "As", "As", "As", "As", "As", "As", "In", "In", "In", "In", "In", "In", "As", "As", "As", "As", "As", "As", "Al", "Al", "Al", "Al", "Al", "Al", "As", "As", "As", "As", "As", "As", "In", "In", "In", "In", "In", "In", "As", "As", "As", "As", "As", "As", "Al", "Al", "Al", "Al", "Al", "Al", "As", "As", "As", "As", "As", "As", "In", "In", "In", "In", "In", "In", "As", "As", "As", "As", "As", "As", "Al", "Al", "Al", "Al", "Al", "Al", "As", "As", "As", "As", "As", "As", "Re", "Re", "Re", "Re", "Re", "Re", "Re", "Re", "Re", "Re", "Re", "Re", "Re", "Re", "Re", "Re", "Re", "Re", "Re", "Re", "Re", "Re", "Re", "Re", "Re", "Re", "Re", "Re", "Re", "Re", "Re", "Re", "Re", "Re", "Re", "Re", "Re", "Re", "Re", "Re", "Re", "Re", "Re", "Re", "Re", "Re", "Re", "Re", "Re", "Re", "Re", "Re", "Re", "Re", "Re", "Re", "Re", "Re", "Re", "Re", "Re", "Re", "Re", "Re", "Re", "Re", "Re", "Re", "Re", "Re", "Re", "Re", "Re", "Re", "Re", "Re", "Re", "Re", "Re", "Re", "Re", "Re", "Re", "Re", "Re", "Re", "Re", "Re", "Re", "Re"], "cartesian_positions_angstrom": [[-8.418, -8.534, -15.953], [-7.043, -1.075, -15.966], [-1.47, -1.071, -16.009], [-4.257, -1.07, -16.019], [-4.252, -11.03, -15.958], [-9.801, -6.028, -15.927], [-2.899, -8.554, -15.922], [-7.047, -10.982, -15.974], [-2.852, -3.551, -15.959], [-9.829, -11.036, -15.924], [-8.424, -3.551, -15.926], [-5.65, -3.574, -15.967], [-4.276, -6.045, -15.878], [-7.023, -6.039, -15.883], [-5.65, -8.499, -15.876], [-9.808, -7.709, -13.886], [-2.81, -0.171, -14.01], [-8.4, -10.187, -13.816], [-2.834, -5.127, -13.857], [-5.632, -0.29, -13.902], [-7.01, -2.709, -13.846], [-4.263, -2.687, -13.915], [-5.658, -10.173, -13.858], [-8.45, -5.141, -13.826], [-0.111, -0.222, -13.84], [-1.473, -2.71, -13.79], [-4.268, -7.639, -13.712], [-7.054, -7.73, -13.706], [-11.221, -10.196, -13.679], [-5.641, -5.199, -13.676], [-9.709, -11.298, -11.956], [-2.786, -8.46, -11.802], [-5.582, -3.348, -11.786], [-7.072, -9.558, -11.815], [-1.602, -4.173, -11.719], [-5.743, -6.938, -11.775], [-8.011, -1.678, -11.429], [-3.907, -5.239, -11.464], [-3.512, -1.242, -11.628], [-8.769, -6.759, -11.447], [-4.752, -11.203, -11.411], [-3.672, -6.039, -8.777], [-4.733, -2.033, -8.441], [-4.321, -10.429, -8.782], [-8.15, -2.056, -8.697], [-8.636, -6.388, -8.68], [-7.836, -10.44, -8.557], [-10.165, -10.223, -9.564], [-6.15, -6.41, -9.17], [-2.33, -2.005, -9.264], [-8.258, -8.455, -7.212], [-8.34, -4.19, -7.348], [-4.074, -8.275, -7.402], [-4.168, -4.081, -7.223], [-4.203, 0.042, -7.173], [-0.007, 0.034, -7.283], [-10.375, -8.326, -5.936], [-2.062, -4.14, -5.922], [-6.133, -8.27, -5.951], [-6.286, -4.204, -5.934], [-10.448, -12.442, -5.874], [-6.226, -12.482, -5.904], [-10.389, -10.389, -4.298], [-2.078, -6.233, -4.298], [-6.233, -10.389, -4.298], [-6.233, -6.233, -4.298], [-6.233, -2.078, -4.298], [-2.078, -2.078, -4.298], [-8.311, -10.389, -2.695], [-8.311, -6.233, -2.695], [-4.156, -10.389, -2.695], [-4.156, -6.233, -2.695], [-4.156, -2.078, -2.695], [-8.311, -2.078, -2.695], [-8.311, -8.311, -1.348], [-8.311, -4.156, -1.348], [-4.156, -8.311, -1.348], [-4.156, -4.156, -1.348], [-4.156, 0.0, -1.348], [0.0, 0.0, -1.348], [-10.389, -8.311, 0.0], [-2.078, -4.156, 0.0], [-6.233, -8.311, 0.0], [-6.233, -4.156, 0.0], [-10.389, -12.467, 0.0], [-6.233, -12.467, 0.0], [-10.389, -10.389, 1.603], [-2.078, -6.233, 1.603], [-6.233, -10.389, 1.603], [-6.233, -6.233, 1.603], [-6.233, -2.078, 1.603], [-2.078, -2.078, 1.603], [-8.311, -10.389, 3.206], [-8.311, -6.233, 3.206], [-4.156, -10.389, 3.206], [-4.156, -6.233, 3.206], [-4.156, -2.078, 3.206], [-8.311, -2.078, 3.206], [-8.311, -8.311, 4.554], [-8.311, -4.156, 4.554], [-4.156, -8.311, 4.554], [-4.156, -4.156, 4.554], [-4.156, 0.0, 4.554], [0.0, 0.0, 4.554], [-10.403, -8.384, 5.88], [-2.073, -4.134, 5.835], [-6.219, -8.378, 5.885], [-6.24, -4.145, 5.832], [-10.391, -12.478, 6.014], [-6.232, -12.465, 6.018], [-2.32, -6.242, 7.351], [-6.008, -6.242, 7.37], [-2.148, -2.158, 7.556], [-6.163, -2.175, 7.555], [-10.543, -10.38, 7.648], [-6.072, -10.367, 7.662], [-8.327, -6.341, 8.581], [-8.313, -10.549, 9.085], [-4.153, -3.133, 9.069], [-4.14, -9.339, 9.112], [-8.309, -2.139, 9.098], [-4.152, -5.642, 9.156], [-8.355, -4.398, 9.954], [-8.359, -8.292, 9.95], [-4.186, -9.78, 11.502], [-8.275, -10.968, 11.5], [-8.268, -1.728, 11.519], [-4.258, -2.973, 11.543], [-5.735, -12.107, 11.599], [-1.818, -4.678, 11.609], [-6.602, -4.66, 11.616], [-5.706, -0.622, 11.633], [-6.652, -8.031, 11.661], [-10.085, -8.016, 11.662], [-8.378, -3.833, 13.398], [-8.383, -8.894, 13.442], [-6.949, -6.303, 13.486], [-9.806, -6.295, 13.489], [-4.259, -11.369, 13.609], [-1.494, -1.315, 13.624], [-9.813, -11.352, 13.633], [-4.235, -1.368, 13.649], [-2.854, -3.818, 13.655], [-11.171, -8.888, 13.663], [-5.583, -8.848, 13.692], [-6.973, -11.368, 13.708], [-5.602, -3.865, 13.715], [-6.982, -1.362, 13.727], [-4.218, -6.383, 13.788], [-8.385, -5.502, 15.63], [-9.746, -7.986, 15.701], [-7.026, -7.985, 15.712], [-2.811, -5.498, 15.732], [-8.4, -0.516, 15.751], [-5.643, -5.523, 15.743], [-1.437, -3.02, 15.739], [-8.404, -10.461, 15.743], [-5.605, -10.506, 15.761], [-7.03, -3.034, 15.762], [-2.846, -0.516, 15.772], [-5.61, -0.502, 15.78], [-11.159, -10.507, 15.784], [-4.229, -2.984, 15.804], [-4.224, -8.006, 15.787], [-4.226, -6.326, 17.976], [-7.019, -6.343, 17.958], [-5.632, -8.836, 17.97], [-9.753, -6.344, 17.943], [-8.387, -8.827, 17.967], [-7.009, -11.323, 17.971], [-11.134, -8.836, 17.971], [-9.765, -11.32, 17.99], [-4.23, -1.342, 18.018], [-4.232, -11.341, 18.012], [-7.002, -1.37, 17.965], [-5.623, -3.848, 17.982], [-1.461, -1.376, 17.98], [-8.391, -3.885, 17.979], [-2.833, -3.846, 17.976], [-4.231, -7.993, 20.14], [-6.999, -7.989, 20.152], [-5.617, -10.484, 20.161], [-9.767, -7.983, 20.155], [-8.382, -10.48, 20.158], [-2.838, -0.51, 20.161], [-11.157, -10.484, 20.16], [-5.625, -0.516, 20.162], [-4.23, -3.013, 20.156], [-8.383, -0.529, 20.163], [-7.004, -3.011, 20.16], [-5.617, -5.504, 20.152], [-1.456, -3.012, 20.162], [-8.387, -5.506, 20.168], [-2.84, -5.502, 20.147], [-4.227, -6.333, 22.354], [-6.998, -6.344, 22.35], [-5.612, -8.838, 22.361], [-9.774, -6.337, 22.363], [-8.382, -8.841, 22.351], [-7.0, -11.343, 22.365], [-11.154, -8.835, 22.351], [-9.763, -11.343, 22.354], [-4.23, -1.358, 22.356], [-4.229, -11.345, 22.351], [-6.996, -1.363, 22.382], [-5.615, -3.845, 22.37], [-1.458, -1.365, 22.367], [-8.386, -3.848, 22.368], [-2.843, -3.846, 22.36], [-4.22, -7.981, 24.514], [-7.007, -7.985, 24.533], [-5.614, -10.507, 24.523], [-9.763, -7.98, 24.521], [-8.385, -10.496, 24.534], [-2.845, -0.535, 24.549], [-11.148, -10.497, 24.502], [-5.602, -0.522, 24.557], [-4.222, -2.999, 24.553], [-8.394, -0.531, 24.548], [-7.009, -3.02, 24.569], [-5.63, -5.498, 24.533], [-1.463, -3.004, 24.569], [-8.38, -5.502, 24.54], [-2.838, -5.475, 24.547]]}, "structure_relaxed_in_r2scan": {"lattice_angstrom": [[-8.311, 0.0, 0.0], [-4.156, -12.467, 0.0], [2.834, 4.734, 42.671]], "species": ["Re", "Re", "Re", "Re", "Re", "Re", "Re", "Re", "Re", "Re", "Re", "Re", "Re", "Re", "Re", "Re", "Re", "Re", "Re", "Re", "Re", "Re", "Re", "Re", "Re", "Re", "Re", "Re", "Re", "Re", "As", "As", "As", "As", "As", "As", "In", "Al", "In", "In", "In", "As", "As", "As", "As", "As", "As", "In", "In", "In", "Al", "Al", "Al", "Al", "Al", "Al", "As", "As", "As", "As", "As", "As", "In", "In", "In", "In", "In", "In", "As", "As", "As", "As", "As", "As", "Al", "Al", "Al", "Al", "Al", "Al", "As", "As", "As", "As", "As", "As", "In", "In", "In", "In", "In", "In", "As", "As", "As", "As", "As", "As", "Al", "Al", "Al", "Al", "Al", "Al", "As", "As", "As", "As", "As", "As", "In", "In", "In", "In", "In", "In", "As", "As", "As", "As", "As", "As", "Al", "Al", "Al", "Al", "Al", "Al", "As", "As", "As", "As", "As", "As", "Re", "Re", "Re", "Re", "Re", "Re", "Re", "Re", "Re", "Re", "Re", "Re", "Re", "Re", "Re", "Re", "Re", "Re", "Re", "Re", "Re", "Re", "Re", "Re", "Re", "Re", "Re", "Re", "Re", "Re", "Re", "Re", "Re", "Re", "Re", "Re", "Re", "Re", "Re", "Re", "Re", "Re", "Re", "Re", "Re", "Re", "Re", "Re", "Re", "Re", "Re", "Re", "Re", "Re", "Re", "Re", "Re", "Re", "Re", "Re", "Re", "Re", "Re", "Re", "Re", "Re", "Re", "Re", "Re", "Re", "Re", "Re", "Re", "Re", "Re", "Re", "Re", "Re", "Re", "Re", "Re", "Re", "Re", "Re", "Re", "Re", "Re", "Re", "Re", "Re"], "cartesian_positions_angstrom": [[-8.453, -8.607, -15.879], [-7.071, -1.146, -15.897], [-1.517, -1.1, -15.868], [-4.279, -1.136, -15.892], [-4.277, -11.086, -15.867], [-9.832, -6.081, -15.872], [-2.912, -8.602, -15.833], [-7.071, -11.071, -15.856], [-2.893, -3.592, -15.863], [-9.858, -11.096, -15.824], [-8.47, -3.593, -15.849], [-5.678, -3.63, -15.848], [-4.295, -6.108, -15.817], [-7.054, -6.085, -15.831], [-5.667, -8.597, -15.822], [-9.846, -7.754, -13.83], [-2.882, -0.295, -13.829], [-8.43, -10.253, -13.73], [-2.883, -5.192, -13.804], [-5.683, -0.321, -13.838], [-7.046, -2.783, -13.793], [-4.309, -2.752, -13.786], [-5.695, -10.24, -13.777], [-8.478, -5.206, -13.786], [-0.147, -0.267, -13.803], [-1.518, -2.768, -13.732], [-4.29, -7.692, -13.656], [-7.058, -7.782, -13.778], [-11.262, -10.189, -13.605], [-5.682, -5.262, -13.635], [-9.815, -11.362, -11.834], [-2.75, -8.473, -11.649], [-5.738, -3.561, -11.698], [-7.093, -9.586, -11.74], [-1.668, -4.235, -11.668], [-5.936, -7.021, -11.738], [-7.925, -1.605, -11.414], [-3.657, -5.999, -11.456], [-3.901, -1.166, -11.399], [-8.785, -6.752, -11.376], [-4.743, -11.244, -11.353], [-3.756, -6.092, -8.796], [-4.548, -1.989, -8.61], [-4.394, -10.427, -8.729], [-8.019, -2.065, -8.687], [-8.504, -6.304, -8.652], [-7.825, -10.389, -8.547], [-10.206, -10.208, -9.435], [-6.189, -5.368, -9.527], [-2.142, -2.534, -9.486], [-8.21, -8.375, -7.214], [-8.354, -4.176, -7.297], [-4.148, -8.237, -7.41], [-4.154, -4.091, -7.288], [-4.132, 0.064, -7.209], [-0.002, 0.02, -7.278], [-10.387, -8.309, -5.964], [-2.092, -4.128, -5.91], [-6.134, -8.276, -5.902], [-6.256, -4.18, -5.935], [-10.401, -12.459, -5.9], [-6.202, -12.486, -5.884], [-10.389, -10.389, -4.298], [-2.078, -6.233, -4.298], [-6.233, -10.389, -4.298], [-6.233, -6.233, -4.298], [-6.233, -2.078, -4.298], [-2.078, -2.078, -4.298], [-8.311, -10.389, -2.695], [-8.311, -6.233, -2.695], [-4.156, -10.389, -2.695], [-4.156, -6.233, -2.695], [-4.156, -2.078, -2.695], [-8.311, -2.078, -2.695], [-8.311, -8.311, -1.348], [-8.311, -4.156, -1.348], [-4.156, -8.311, -1.348], [-4.156, -4.156, -1.348], [-4.156, 0.0, -1.348], [0.0, 0.0, -1.348], [-10.389, -8.311, 0.0], [-2.078, -4.156, 0.0], [-6.233, -8.311, 0.0], [-6.233, -4.156, 0.0], [-10.389, -12.467, 0.0], [-6.233, -12.467, 0.0], [-10.389, -10.389, 1.603], [-2.078, -6.233, 1.603], [-6.233, -10.389, 1.603], [-6.233, -6.233, 1.603], [-6.233, -2.078, 1.603], [-2.078, -2.078, 1.603], [-8.311, -10.389, 3.206], [-8.311, -6.233, 3.206], [-4.156, -10.389, 3.206], [-4.156, -6.233, 3.206], [-4.156, -2.078, 3.206], [-8.311, -2.078, 3.206], [-8.311, -8.311, 4.554], [-8.311, -4.156, 4.554], [-4.156, -8.311, 4.554], [-4.156, -4.156, 4.554], [-4.156, 0.0, 4.554], [0.0, 0.0, 4.554], [-10.405, -8.394, 5.873], [-2.073, -4.126, 5.829], [-6.219, -8.385, 5.876], [-6.24, -4.132, 5.827], [-10.388, -12.477, 6.009], [-6.234, -12.463, 6.013], [-2.321, -6.244, 7.34], [-6.016, -6.24, 7.354], [-2.144, -2.16, 7.565], [-6.154, -2.173, 7.567], [-10.552, -10.381, 7.661], [-6.061, -10.362, 7.669], [-8.331, -6.312, 8.57], [-8.309, -10.497, 9.084], [-4.15, -3.133, 9.076], [-4.14, -9.305, 9.107], [-8.304, -2.126, 9.106], [-4.16, -5.66, 9.13], [-8.351, -4.386, 9.952], [-8.361, -8.248, 9.949], [-4.173, -9.772, 11.511], [-8.283, -10.91, 11.5], [-8.313, -1.735, 11.534], [-4.233, -2.981, 11.556], [-5.73, -12.092, 11.581], [-1.816, -4.664, 11.621], [-6.593, -4.661, 11.625], [-5.694, -0.586, 11.612], [-6.627, -8.02, 11.65], [-10.097, -7.989, 11.654], [-8.37, -3.824, 13.43], [-8.378, -8.864, 13.47], [-6.956, -6.295, 13.52], [-9.794, -6.289, 13.53], [-4.244, -11.342, 13.623], [-1.49, -1.272, 13.642], [-9.801, -11.344, 13.638], [-4.224, -1.368, 13.636], [-2.826, -3.811, 13.697], [-11.166, -8.888, 13.672], [-5.59, -8.847, 13.703], [-6.98, -11.354, 13.716], [-5.6, -3.846, 13.729], [-6.977, -1.34, 13.712], [-4.212, -6.374, 13.767], [-8.378, -5.492, 15.67], [-9.753, -7.974, 15.677], [-7.004, -7.973, 15.691], [-2.825, -5.495, 15.738], [-8.386, -0.497, 15.739], [-5.626, -5.503, 15.736], [-1.429, -3.006, 15.706], [-8.397, -10.441, 15.737], [-5.601, -10.488, 15.754], [-7.03, -3.024, 15.744], [-2.83, -0.494, 15.776], [-5.598, -0.496, 15.747], [-11.158, -10.484, 15.773], [-4.225, -2.968, 15.789], [-4.222, -7.974, 15.782], [-4.221, -6.339, 18.017], [-7.004, -6.362, 18.002], [-5.619, -8.842, 18.006], [-9.752, -6.376, 17.983], [-8.378, -8.854, 17.994], [-7.0, -11.35, 18.0], [-11.139, -8.842, 18.0], [-9.762, -11.352, 18.018], [-4.234, -1.371, 18.045], [-4.225, -11.337, 18.042], [-6.994, -1.38, 17.993], [-5.605, -3.864, 18.012], [-1.444, -1.386, 18.016], [-8.381, -3.88, 18.031], [-2.83, -3.861, 18.011], [-4.24, -7.979, 20.136], [-7.009, -7.976, 20.145], [-5.62, -10.475, 20.158], [-9.776, -7.979, 20.15], [-8.392, -10.464, 20.141], [-2.849, -0.488, 20.146], [-11.161, -10.466, 20.148], [-5.632, -0.497, 20.158], [-4.236, -2.997, 20.155], [-8.389, -0.51, 20.152], [-7.011, -2.993, 20.145], [-5.628, -5.492, 20.152], [-1.473, -2.995, 20.162], [-8.402, -5.483, 20.155], [-2.846, -5.492, 20.139], [-4.218, -6.343, 22.403], [-6.991, -6.362, 22.394], [-5.602, -8.85, 22.403], [-9.762, -6.356, 22.408], [-8.37, -8.849, 22.406], [-6.995, -11.354, 22.408], [-11.148, -8.844, 22.397], [-9.761, -11.352, 22.394], [-4.219, -1.374, 22.39], [-4.221, -11.341, 22.397], [-6.995, -1.372, 22.423], [-5.607, -3.861, 22.414], [-1.45, -1.376, 22.407], [-8.374, -3.864, 22.403], [-2.835, -3.868, 22.406], [-4.227, -7.977, 24.527], [-6.998, -7.96, 24.547], [-5.621, -10.478, 24.529], [-9.783, -7.965, 24.537], [-8.386, -10.468, 24.533], [-2.847, -0.503, 24.535], [-11.147, -10.493, 24.523], [-5.609, -0.513, 24.537], [-4.23, -2.988, 24.546], [-8.397, -0.5, 24.544], [-7.005, -3.005, 24.567], [-5.618, -5.495, 24.534], [-1.459, -2.981, 24.549], [-8.384, -5.48, 24.538], [-2.844, -5.473, 24.558]]}}], "notes_on_the_results": {"notes": ["in cell 1 the two interfaces together are rich in the semiconductor's anions, as the search could choose among a face's endings and add atoms; a real contact with fewer to draw on could have another barrier", "the search could add or remove atoms at the chemical potentials given, as if from a reservoir, and the interface energy includes what that gained; had the two crystals been their only source, with pure elements left over or the alloy's proportions shifted, the same cells would give 1.65 J/m², or less if those elements reacted in turn", "along (001) this ordered alloy is a stack of pure planes, and the search tried only three of each face's four endings, so which parent compound's layer meets the contact, and a surplus of up to a plane, may come from that limit or from only a slight preference"]}, "run_times": ["structure search with the learned potential PET-MAD, 6 runs (102 to 224 atoms): 470 to 1,075 s each on 16 vCPUs (AMD EPYC, Intel Xeon).", "r²SCAN relaxation in our DFT code (102 atoms): 207 s on 16 vCPUs (AMD EPYC).", "r²SCAN single point in our DFT code (102 atoms): 500 s on 16 vCPUs (AMD EPYC).", "r²SCAN relaxation in our DFT code (224 atoms): 1,006 s on 60 vCPUs (Intel Xeon).", "r²SCAN single point in our DFT code (224 atoms): 565 s on 60 vCPUs (Intel Xeon)."]}